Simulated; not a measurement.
{"formula": "Ca2Ag3ZnSn4", "space_group": "P-4m2", "property": "optical response and colour of a metal", "method": {"name": "r²SCAN", "program": "dft", "known_error": "In our tests on 21 metals, its reflectance near 633 nm missed the measured one by 4 percentage points in the median, but by 19 to 28 in copper, TiN and AuAl₂, and in an earlier test by 38 in VN."}, "notes": ["The spectrum is that of independent particles, without local fields or spin–orbit coupling. The free electrons' damping isn't calculated, but taken as 0.1 eV. The transitions between bands are smeared by 0.1 eV, and their lifetimes, which would smooth peaks and dips, are left out.", "A reflectance is a flat surface's at normal incidence, and the colour is that of its mirror reflection in daylight. They and ε are means over polarisations. The film is free-standing and has that mean ε, and the sunlight is AM1.5G. The sphere is far smaller than the wavelength, and a value for a range is a mean over photon energy. The dip is the lowest clear local minimum from 390 to 750 nm, and its place is only rough.", "r²SCAN puts the filled d bands of Ag too high, so any transitions from them begin too low, in a true metal by some tenths of an eV.", "The lowest plasmon is taken as the first energy at which ε₁ rises through zero with an ε₂ under 2, or under 5 if that zero is sharp. The strongest peak of energy loss can lie far higher. Over 8 eV ε₁ often grazes zero, so the plasmon can be many eV wide, and another zero could have counted. Its energy hasn't been tested against measurement.", "The remaining notes are on the crystal's structure and ground state.", "r²SCAN puts grey tin, the reference for Sn, about 0.1 eV per atom too far below white tin, the metal (against the real difference in Mehl et al., arXiv:2010.07168). So a metal's formation energy can be about 0.1 eV too high for each Sn atom, as our fit to measured intermetallics also finds, with a wide scatter. That changes its energy above the hull only where elemental Sn is a competing phase."], "values": {"unscreened_plasma_energy_of_free_electrons_eV": 4.48, "least_unscreened_plasma_energy_over_polarisations_eV": 2.29, "polarisation_of_plasmon_and_onset": "across c", "lowest_plasmon_eV": 11.96, "interband_onset_eV": null, "reflectance_percent": {"450 nm": 55, "550 nm": 49, "633 nm": 50, "650 nm": 52}, "permittivity_at_633_nm": {"ε1": 1.8, "ε2": 17}, "dip_in_reflectance": {"wavelength_nm": 560, "reflectance_percent": 48}, "interband_ε2": {"0.5 eV": 48, "0.75 eV": 33, "1 eV": 20, "1.25 eV": 18, "1.5 eV": 20, "2 eV": 17, "3 eV": 17, "5 eV": 5.0}, "colour_CIELAB": {"L*": 76, "a*": 1, "b*": -5, "C*": 5}, "sunlight_absorbed_by_an_opaque_piece_percent": 41, "daylight_through_a_10_nm_film_percent": 24, "width_of_hyperbolic_range_eV": 0.0, "absorption_of_a_small_sphere_in_water_um2_per_um3": {"400 to 700 nm": 15, "700 to 1350 nm": 5.4}, "mean_interband_ε2_from_800_to_2500_nm": 25}, "structure": {"cell": {"a": 4.402, "c": 12.343}, "sites": [["Ca", "2g", 0, 0.5, 0.2374], ["Ag", "1a", 0, 0, 0], ["Ag", "2g", 0, 0.5, 0.649], ["Zn", "1b", 0.5, 0.5, 0], ["Sn", "1c", 0.5, 0.5, 0.5], ["Sn", "1d", 0, 0, 0.5], ["Sn", "2g", 0, 0.5, 0.8652]], "relaxed_in": "r²SCAN", "starting_structure": "a calculated one from the Alexandria database"}, "ground_state": {"method": "r²SCAN", "program": "dft", "energy_above_hull_meV_per_atom": 43, "magnetic_order": "none"}, "notes_on_the_results": {"notes": ["The free electrons' plasma energy is 4.48 eV (5.2 across c and 2.3 along c). The plasmon is given for light polarised across c, where the crystal conducts best. That polarisation's ε₁ first rises through zero at 2.06 eV, but with an ε₂ of 12 that is too damped to count as a plasmon. The lowest zero that is sharp, or has little loss, is the plasmon at 11.96 eV.", "For light polarised across c, the ε₂ of the transitions between bands is already over 1 at 0.3 eV, the lowest energy that is looked at, so no onset is given. A clear window, in which it stays under 1 just above the plasmon, is looked for only where the plasmon lies under 5 eV.", "At 633 nm, by axis, ε is −1.6 + 11i across c and 8.7 + 29i along c. Depending on the polarisation, it reflects 48% across c and 56% along c, a contrast of 9 points by the unrounded values.", "The absorption of a small sphere of it in water has no strong, clear peak between 0.5 and 5 eV, but rises to 108 μm² per μm³ by 5 eV. The sphere's plasmon needs ε₁ near −3.5 and a small ε₂.", "From 0.48 eV to 2.05 eV, ε₁ is negative for one polarisation and positive for another, and that is the widest of several such stretches. But to count as hyperbolic it has to be larger in size than ε₂ in both, and no such range is 0.05 eV wide. Within that stretch it comes nearest at 1.12 eV, where ε is −16 + 20i across c and 9.0 + 11i along c."]}, "run_times": {"this_property": ["r²SCAN single point with independent-particle optics (10 atoms, 256 k-points, 128-point k-mesh for the optics, 151 bands, k·p interpolation between the k-points): 2.1 min on 4 vCPUs (AMD EPYC)."]}}